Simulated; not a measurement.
{"series": "Permittivity and gap: perovskite CaTiO₃ with 4 Sr for Ca and 4 M for Ti in 8 formula units, with its cations in a quasi-random order, stress-free", "what_changes": "M", "about": "These values are gathered from the members' own records, and the series may have further members that aren't given here. A pair of members is compared in the methods that have both. The methods disagree on it if two put it in opposite orders, each by more than any stated margin, and it's otherwise too close to tell if one is within that margin. Signs are counted likewise. A percentage is null where the mean size is within the margin. Agreement between methods doesn't show that they're right.", "quantities": [{"quantity": "1000 over the mean static permittivity", "methods_and_checks": ["DFT in VASP at 0 K, in small ordered cells, from structures that the learned potential PET-MAD proposed. Each functional has its own relaxations. A ferroelectric cell's permittivity is that of one frozen domain. So a dopant or strain that makes it more polar can lower it here, and yet raise it at room temperature, by bringing the Curie point nearer. No such permittivity has a check against measurements. Of the checks against measurements that bear on such cells, r²SCAN+rVV10 passed 2 and missed 3, as the members' records say. It missed the check of changes with doping and alloying. A doped cell is one arrangement in one shape of cell, either of which can decide the sign of a change. Undoped CaTiO₃'s permittivity in r²SCAN+rVV10 is about 290 to 590 along its axes, against a measured 170 at room temperature (quoted by Železný and others)."], "members": [{"member": "Hf", "note": "As the cell repeats, its added Sr and Hf atoms form an endless network of sites under 4 Å apart. Its own record lists a doubt."}, {"member": "Zr", "note": "As the cell repeats, its added Sr and Zr atoms form an endless network of sites under 4 Å apart. Its own record lists a doubt."}]}, {"quantity": "the permittivity between fields of ±1 MV/cm along the most polarisable axis", "methods_and_checks": ["DFT in VASP at 0 K, in small ordered cells, from structures that the learned potential PET-MAD proposed. Each functional has its own relaxations. Of the checks against measurements that bear on such cells, r²SCAN+rVV10 passed none and missed 1, as the members' records say. A doped cell is one arrangement in one shape of cell, either of which can decide the sign of a change."], "members": [{"member": "Hf", "note": "As the cell repeats, its added Sr and Hf atoms form an endless network of sites under 4 Å apart. Its own record lists a doubt."}, {"member": "Zr", "note": "As the cell repeats, its added Sr and Zr atoms form an endless network of sites under 4 Å apart. Its own record lists a doubt."}]}, {"quantity": "the gap, in eV", "methods_and_checks": ["DFT in VASP at 0 K, in small ordered cells, from structures that the learned potential PET-MAD proposed. Each functional has its own relaxations, but for the hybrids and any G₀W₀, which are on the r²SCAN+rVV10 structures. Of the checks against measurements that bear on such cells, HSE06 passed 1 and missed none, as the members' records say. A doped cell is one arrangement in one shape of cell, either of which can decide the sign of a change."], "members": [{"member": "Hf", "note": "As the cell repeats, its added Sr and Hf atoms form an endless network of sites under 4 Å apart. Its own record lists a doubt.", "r²SCAN+rVV10": 3.09, "PBEsol": 2.72, "LDA": 2.69, "HSE06": 4.26, "dielectric-dependent hybrid": 4.52}, {"member": "Zr", "note": "As the cell repeats, its added Sr and Zr atoms form an endless network of sites under 4 Å apart. Its own record lists a doubt.", "r²SCAN+rVV10": 3.11, "PBEsol": 2.72, "LDA": 2.7, "HSE06": 4.27, "dielectric-dependent hybrid": 4.51}], "agreement": {"margin": 0.02, "all methods": {"on_each_member's_sign": {"agree": 2, "disagree": 0}, "on_each_pair's_order": {"agree": 0, "disagree": 0, "too_close_to_tell": 1}}, "PBEsol against r²SCAN+rVV10": {"on_each_member's_sign": {"agree": 2, "disagree": 0}, "on_each_pair's_order": {"agree": 0, "disagree": 0, "too_close_to_tell": 1}, "mean_difference": -0.38, "mean_absolute_difference_as_percent_of_the_mean_size": 12.3, "mean_absolute_difference_in_changes_between_members_as_percent_of_their_mean_size": 100.0}, "LDA against r²SCAN+rVV10": {"on_each_member's_sign": {"agree": 2, "disagree": 0}, "on_each_pair's_order": {"agree": 0, "disagree": 0, "too_close_to_tell": 1}, "mean_difference": -0.405, "mean_absolute_difference_as_percent_of_the_mean_size": 13.1, "mean_absolute_difference_in_changes_between_members_as_percent_of_their_mean_size": 50.0}, "HSE06 against r²SCAN+rVV10": {"on_each_member's_sign": {"agree": 2, "disagree": 0}, "on_each_pair's_order": {"agree": 0, "disagree": 0, "too_close_to_tell": 1}, "mean_difference": 1.16, "mean_absolute_difference_as_percent_of_the_mean_size": 37.6, "mean_absolute_difference_in_changes_between_members_as_percent_of_their_mean_size": 50.0}, "dielectric-dependent hybrid against r²SCAN+rVV10": {"on_each_member's_sign": {"agree": 2, "disagree": 0}, "on_each_pair's_order": {"agree": 0, "disagree": 0, "too_close_to_tell": 1}, "mean_difference": 1.41, "mean_absolute_difference_as_percent_of_the_mean_size": 45.6, "mean_absolute_difference_in_changes_between_members_as_percent_of_their_mean_size": 150.0}}}]}